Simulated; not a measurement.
{"formula": "C7H12ClNO6", "space_group": "P-1", "property": "spin–orbit splittings at the band edges", "method": {"name": "r²SCAN with spin–orbit coupling", "program": "dft", "known_error": "In our tests on 11 semiconductors with no atom heavier than tellurium, r²SCAN's split-off energies were typically 5% under the measured ones (in Carrier and Wei, arXiv:cond-mat/0403409), while its gaps are usually too narrow, and its spin splittings have had only one test against measurement (Sakano et al., arXiv:1205.3005)."}, "notes": ["The bands, and so the gap, were made self-consistent with spin–orbit coupling, with no atom moved.", "The crystal has an inversion, which with time reversal keeps every level twofold, so no band's spins are split.", "Coordinates of k are in the reciprocal axes of the conventional cell.", "The remaining notes are on the crystal's structure and ground state.", "In a crystal of molecules, the gap in r²SCAN+rVV10 was typically 35 to 45% narrower than by G₀W₀ in our tests."], "structure": {"cell": {"a": 5.783, "b": 7.87, "c": 10.686, "alpha": 97.6, "beta": 95.21, "gamma": 94.48}, "sites": [["C", "2i", 0.0371, 0.2287, 0.0005], ["C", "2i", 0.077, 0.6263, 0.7621], ["C", "2i", 0.0949, 0.1535, 0.8769], ["C", "2i", 0.1157, 0.2758, 0.2279], ["C", "2i", 0.1736, 0.2067, 0.1117], ["C", "2i", 0.1591, 0.6751, 0.9891], ["C", "2i", 0.2149, 0.6031, 0.8704], ["H", "2i", 0.0176, 0.8497, 0.3938], ["H", "2i", 0.1312, 0.7162, 0.4637], ["H", "2i", 0.1502, 0.2285, 0.4153], ["H", "2i", 0.2481, 0.488, 0.6448], ["H", "2i", 0.2355, 0.7025, 0.1668], ["H", "2i", 0.3245, 0.1338, 0.104], ["H", "2i", 0.3465, 0.377, 0.3816], ["H", "2i", 0.3131, 0.0282, 0.7887], ["H", "2i", 0.2823, 0.9324, 0.5829], ["H", "2i", 0.373, 0.1676, 0.3351], ["H", "2i", 0.3635, 0.5273, 0.8649], ["H", "2i", 0.4569, 0.0959, 0.6346], ["O", "2i", 0.0255, 0.833, 0.2235], ["O", "2i", 0.0548, 0.8218, 0.4796], ["O", "2i", 0.114, 0.5597, 0.6442], ["O", "2i", 0.2818, 0.0684, 0.8781], ["O", "2i", 0.2955, 0.646, 0.0899], ["O", "2i", 0.4071, 0.9789, 0.6508], ["N", "2i", 0.2543, 0.2597, 0.3453], ["Cl", "2i", 0.4746, 0.6444, 0.3792]], "relaxed_in": "r²SCAN+rVV10", "starting_structure": "a measured one from the Crystallography Open Database"}, "values": {"r²SCAN_gap_without_the_coupling_eV": 3.25, "r²SCAN_gap_with_the_coupling_eV": 3.25, "valence_top_at": "zone-boundary point k = (0.5, 0, 0)", "conduction_bottom_at": "zone-boundary point k = (0.5, 0, 0)", "valence_spin_splitting_meV": 0, "valence_spin_splitting_coefficient_α_eV_Å": 0, "conduction_spin_splitting_meV": 0, "conduction_spin_splitting_coefficient_α_eV_Å": 0}, "ground_state": {"method": "r²SCAN+rVV10", "program": "dft", "energy_above_hull_meV_per_atom": 110, "magnetic_order": "none"}, "notes_on_the_results": {"notes": ["Without the coupling, neither edge is a threefold level that lies clear of the other bands, so no split-off energy is given.", "The remaining notes are on the crystal's structure and ground state.", "Its volume ends 7% smaller than in the measured structure from which it began. The calculation leaves out thermal and zero-point expansion."]}, "run_times": {"this_property": ["r²SCAN single point, 2 runs (54 atoms): 5 s (24 k-points) and 15 s (84 k-points) on 16 vCPUs (AMD EPYC).", "r²SCAN single point with band energies, 3 runs (54 atoms, 24 k-points): from 11 s (bands at 30 k-points) to 15 s (bands at 81 k-points) on 16 vCPUs (AMD EPYC), summing to 39 s.", "r²SCAN+SOC single point with band energies (54 atoms, 24 k-points, with a search for the band edges over many further k-points): 22 s on 16 vCPUs (AMD EPYC).", "Together these used 22 vCPU-minutes."]}}